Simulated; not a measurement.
{"formula": "Fr2AmF7", "space_group": "C2/c", "property": "Bader charges", "method": {"name": "r²SCAN, with Bader's analysis of the density", "program": "our DFT code", "known_error": "In our tests on over 100 crystals, our DFT code's and VASP's mean charges of an element differed by 0.01 e in the median, and by about 0.3 e at most, in perchlorates, where our DFT code's match a calculation with all the electrons."}, "notes": ["A Bader charge is not an oxidation state: in a salt it's usually smaller, and in an alloy it also counts how the atoms share the space.", "Our own script averages the atoms' charges, and gives any maximum of the density on a bond between two like atoms of a non-metal or metalloid to those atoms.", "The values leave out spin–orbit coupling.", "The remaining notes are on the crystal's structure and ground state.", "Nearly all the compounds of Am and Fr from which the hull is built are copies of like elements' compounds, so a missing competing phase is likelier than usual.", "A partly filled 5f shell has several states in r²SCAN, and a calculation can end in one that is up to 0.1 eV per atom above the lowest, with another gap and another ranking of the magnetic orders. In our tests against measurement, r²SCAN bound trivalent americium too weakly, by about 0.8 eV for each Am atom, and tetravalent by 0.4. So it can make americium divalent where it really isn't.", "The ground state's moments on americium are the spins alone, without the orbital moments that spin–orbit coupling brings. In trivalent americium, the usual kind, the orbital moment cancels the spin, so americium may really have no moment.", "r²SCAN puts the filled 5f levels of americium too high and the empty ones too low, so the real gap may be much wider than r²SCAN's, as it was by 1.5 to 2 eV in our tests of three dioxides.", "With spin–orbit coupling a gap in r²SCAN is usually too narrow, so it needn't be nearer the real one than the gap without.", "r²SCAN can choose the wrong magnetic order, or give one to a crystal that really has none."], "caution": "The crystal's structure or ground state is in some doubt; see the notes after the results.", "structure": {"cell": {"a": 14.57, "b": 7.347, "c": 8.26, "beta": 121.79}, "sites": [["Fr", "8f", 0.1707, 0.0189, 0.1236], ["Am", "4e", 0, 0.4619, 0.25], ["F", "4e", 0, 0.1686, 0.25], ["F", "8f", 0.0711, 0.3878, 0.0806], ["F", "8f", 0.0965, 0.3016, 0.7809], ["F", "8f", 0.1611, 0.3868, 0.4625]], "relaxed_in": "r²SCAN", "starting_structure": "a guess, made by putting other elements into another crystal's structure, with its cell estimated from like compounds, by learned potentials and a fit to DFT's volumes"}, "values": {"mean_charges_e": {"Fr": 0.96, "Am": 2.9, "F": -0.69}, "mean_basin_volumes_Å3": {"Fr": 37.5, "Am": 13.1, "F": 14.3}}, "ground_state": {"method": "r²SCAN", "program": "our DFT code", "energy_above_hull_meV_per_atom": 13, "magnetic_order": "ferromagnetic", "kind_of_order_is_decided_in_this_method": false}, "notes_on_the_results": {"notes": ["The remaining notes are on the crystal's structure and ground state.", "The magnetic order is undecided, since the lowest states are too close to rank with confidence."]}, "run_times": {"this_property": ["Our DFT code, r²SCAN single point with Bader charges (20 atoms, 128 k-points, spin-polarised): 71 s on 16 vCPUs (Intel Xeon)."]}}